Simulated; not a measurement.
{"step": "SiF3N(CH3)2* → SiF2N(CH3)2* + F*", "face": "δ-Ni₂Si(100)", "about": "Part of a network of reactions for the thermal atomic layer deposition of Ni2Si on itself. The slab was cut from the crystal at rev-vdW-DF2's lattice (a = 5.016, b = 3.715, c = 7.040 Å), and is 6.9 Å thick, with its lowest 44% of atoms held and Ni outermost. In rev-vdW-DF2 it had the lowest surface energy, by only 1 to 3%, of 57 endings of 9 low-index faces that aren't polar, each in its smallest cell, at chemical potentials midway between those of the film's equilibria with its two neighbouring solids. In rev-vdW-DF2's tests of this slab with Cl, CO and an adatom, a finer k-mesh than the energies' moved an energy of adsorption by up to 0.007 eV (0.5%), a wider cell (where the site was the same) by 0.009 eV (0.7%), and more held layers by 0.07 eV (5.0%), where the percentages are of those energies' mean size. The film is taken to be this form of the crystal, though it may grow in another, or be amorphous.", "method": "Plane-wave PAW DFT in our DFT code. rev-vdW-DF2 made the structures and vibrations, from starts that learned potentials proposed, and r²SCAN+rVV10, optB88-vdW and RPBE are single points on those structures. optB88-vdW is close kin to rev-vdW-DF2, so their agreement shows little, and RPBE has no dispersion, so it binds large fragments too weakly. A star marks what is adsorbed. Each fragment is alone in its cell on a clean face, where a film that grows is crowded and rough. Energies are electronic, with no zero-point energy unless they say so. The slab is Ni48Si24, with its lowest 32 atoms held, in a cell of 1.05 nm² by 25 Å, with a dipole correction. Its k-mesh is 2×2 shifted for structures and 3×3 for energies, which are extrapolated from a Gaussian smearing of 0.2 eV. Each energy had a search for lower electronic states. rev-vdW-DF2's also tested for a magnet, and the other methods have spin only where it found one. Wavenumbers are with the slab held still, so by the reduced mass the stretch of a bond to one of its atoms is too low, by up to about half where that atom is much the lighter. Reactants and products are each at their lowest found, and apart, from runs that aren't among those timed here. For a metal complex that any cycle doses, a whole silane, H2, O2, O3 and N2O, that is only among the forms in which it lands from the gas. Free molecules and solids were relaxed in rev-vdW-DF2 too, in cells and meshes of their own, and each method has one cutoff for them and the slab. Atoms count as bonded within 1.22 times the sum of their covalent radii plus 0.1 Å, and hollows of different stacking aren't told apart.", "search": "The learned potential PET-MAD began 18 scans and 40 guesses with the bonds half made, and refined the lowest, which it also tried at 24 other places. Another learned potential climbed from 32 copies of the lowest tops. DFT tried 4 of the lowest paths, and a lower one may exist. Moves between sites and conformers are taken to be faster than the step. One calculator jumped between all these structures, which is the likely cause of any warning on its trajectory's energy.", "known_errors": ["Against 15 barriers of small molecules on Ru, Rh, Ir and NiAl, derived from measurements (three are those of functionals that match molecular beams, one of them RPBE), the mean absolute error was 0.41 eV (46% of the mean size) in rev-vdW-DF2, 0.50 (55%) in r²SCAN+rVV10, 0.35 (39%) in optB88-vdW and 0.16 (18%) in RPBE. On average rev-vdW-DF2 put the 7 from the gas 0.56 eV (77%) too low, the 5 splittings on the surface 0.29 eV (31%) too low and the 3 recombinations 0.28 eV (22%) too high. In rev-vdW-DF2, 29 differences between them of over 0.2 eV (0.87 on average) were 58% off, and 86% had the right sign. So rev-vdW-DF2 missed our pass mark (0.2 eV and 25%, with differences under 50% off and 85% right in sign). RPBE met it. Trends between faces are barely tested. No measured case had a halogen, a precursor or a large ligand, or was on Mo or a silicide.", "A random 162 steps were searched again on PET-MAD alone, about three times as hard and from another seed. In rev-vdW-DF2 its top was over 0.1 eV lower (about 14% of a typical barrier) in 24, and that much higher in 11. Only 10 of the lower ones were converged saddles that lead to the products, and those were at most 0.5 eV lower.", "As a test of the program alone, VASP made r²SCAN+rVV10 single points on the same structures for 1099 steps of smaller fragments without spin. Its barriers differed from our DFT code's by a mean 0.004 eV (0.6% of their mean size), and by at most 0.03."], "outcome": "The top is a saddle that was converged on DFT's forces, with a negative curvature along its mode. DFT relaxations from its two sides gave the structures before and after it. Those could stop at 0.05 eV/Å, so either may be a shelf and no true minimum.", "top_above_the_reactants_eV": {"rev-vdW-DF2": 0.95, "r²SCAN+rVV10": 1.03, "optB88-vdW": 1.03, "RPBE": 1.19, "range": "0.24 eV, 23% of their mean size (0.08 eV without RPBE)"}, "top_above_the_free_molecule_eV": {"rev-vdW-DF2": -0.15, "r²SCAN+rVV10": -0.32, "optB88-vdW": -0.15, "RPBE": 1.17, "range": "1.49 eV, 333% of their mean size (0.17 eV without RPBE)", "signs": "differ, but only by RPBE's"}, "reaction_energy_eV": {"rev-vdW-DF2": -0.13, "r²SCAN+rVV10": -0.05, "optB88-vdW": -0.08, "RPBE": -0.11, "range": "0.08 eV, of values near zero (0.08 eV without RPBE)", "signs": "agree"}, "rates": {"about": "By transition-state theory, at kT/h over the highest in free energy of the top and the two sides, with no tunnelling, diffusion or count of equivalent paths. Where two fragments meet, a constant is per site, and is to be multiplied by both coverages. The adsorbate's atoms vibrate harmonically on a rigid slab, with imaginary modes and those under 50 cm⁻¹ raised to that, which understates the entropy of what is loosely bound.", "°C": [200, 300, 400], "forward": {"rev-vdW-DF2_zero_point_change_to_the_top_eV": -0.04, "rev-vdW-DF2_prefactor_over_the_top_at_300_°C_per_s": "7.2e+11", "log10_rate_constant_per_s": {"rev-vdW-DF2": [2.1, 3.8, 5.0], "r²SCAN+rVV10": [1.2, 3.1, 4.4], "optB88-vdW": [1.3, 3.1, 4.5], "RPBE": [-0.5, 1.7, 3.2], "range": [2.6, 2.1, 1.8], "range_without_RPBE": [0.9, 0.7, 0.6]}}, "backward": {"rev-vdW-DF2_zero_point_change_to_the_top_eV": 0.01, "rev-vdW-DF2_prefactor_over_the_top_at_300_°C_per_s": "6.5e+11", "log10_rate_constant_per_s": {"rev-vdW-DF2": [0.3, 2.3, 3.7], "r²SCAN+rVV10": [0.2, 2.2, 3.6], "optB88-vdW": [-0.1, 2.0, 3.4], "RPBE": [-2.2, 0.3, 2.0], "range": [2.5, 2.0, 1.7], "range_without_RPBE": [0.4, 0.3, 0.3]}}, "from_the_gas": {"about": "Of an ideal gas that is trapped at every collision, and then either leaves or takes this step, on 15 sites a nm².", "collisions_per_site_and_s_at_10_Pa": [7100.0, 6500.0, 6000.0], "log10_chance_per_collision": {"rev-vdW-DF2": [-4.8, -4.9, -5.0], "r²SCAN+rVV10": [-2.9, -3.4, -3.6], "optB88-vdW": [-4.7, -4.9, -4.9], "RPBE": [-18.9, -16.5, -14.9], "range": [16.0, 13.1, 11.3], "range_without_RPBE": [1.9, 1.5, 1.4]}}}, "in_rev-vdW-DF2": {"apart": {"SiF3N(CH3)2*": "N to 1 Ni", "SiF2N(CH3)2*": "N to 1 Ni; Si to 2 Ni", "F*": "F to 1 Si"}, "along_the_path": {"before": {"eV_against_the_top_on_the_structures_mesh": -0.95, "parting_Si10–F11_Å": 1.58, "bonded": "N to 1 Ni"}, "top": {"eV_against_the_top_on_the_structures_mesh": 0.0, "parting_Si10–F11_Å": 1.88, "bonded": "N to 1 Ni; Si to 2 Ni; F to 1 Si"}, "after": {"eV_against_the_top_on_the_structures_mesh": -1.03, "parting_Si10–F11_Å": 3.73, "bonded": "N to 1 Ni; Si to 1 Ni; F to 1 Si"}}, "at_the_top": {"bonds_to_the_slab_Å": {"N5–Ni(s)": [2.03], "Si10–Ni(s)": [2.34, 2.72], "F11–Si(s)": [1.96]}, "own_bonds_Å": {"C1–N5": 1.49, "N5–C6": 1.49, "N5–Si10": 1.82, "Si10–F11": 1.88, "Si10–F12": 1.61, "Si10–F13": 1.71}, "bader_charge_e": -0.56, "bader_charges_e": {"C1": 0.3, "N5": -1.34, "C6": 0.3, "Si10": 2.58, "F11": -0.89, "F12": -0.84, "F13": -0.82}, "work_function_eV": {"clean": 4.95, "with_it": 4.87}, "d_band_centre_of_the_bonded_atoms_when_clean_eV": -1.33, "largest_move_of_a_slab_atom_Å": 0.32, "wavenumbers_cm-1": "102i 51 71 102 114 158 175 178 221 238 257 303 325 344 351 413 418 486 586 625 826 910 1009 1085 1109 1141 1219 1392 1418 1428 1434 1446 1454 2920 2925 2984 2992 3055 3075", "structure_Å": "C1 0.00 0.00 2.79; H2 -0.79 -0.64 2.38; H3 -0.31 1.05 2.69; H4 0.14 -0.24 3.86; N5 1.28 -0.18 2.06; C6 2.28 0.74 2.66; H7 3.24 0.68 2.12; H8 1.90 1.77 2.58; H9 2.45 0.49 3.72; Si10 1.84 -1.88 1.74; F11 0.09 -2.29 1.16; F12 1.51 -2.87 2.97; F13 3.47 -1.67 2.21; Ni(s) 1.13 0.13 0.05; Ni(s) 3.42 -2.35 0.09; Si(s) -0.46 -1.59 -0.58"}}, "notes": ["SiF3N(CH3)2* is taken as it lands from the gas, with no full bond from its Si to the slab. A form with one may be much lower, and may be the one in which it lands on another face."], "run_times": ["a search for a fragment's poses with the learned potential PET-MAD (85 atoms): 1,075 s on 16 vCPUs (Intel Xeon).", "a search for a step's saddles with the learned potential PET-MAD (85 atoms): 3,271 s on 16 vCPUs (Intel Xeon).", "rev-vdW-DF2 search for a saddle and its ends in our DFT code, with the learned potential PET-MAD choosing the steps, 2 runs (85 atoms): 598 to 1,184 s each on 16 vCPUs (AMD EPYC).", "rev-vdW-DF2 relaxation of a slab in our DFT code (72 atoms): 23 s on 16 vCPUs (AMD EPYC).", "rev-vdW-DF2 single point on a slab in our DFT code, with a search for lower electronic states, 3 runs (72 to 85 atoms): 17 to 294 s each on 16 vCPUs (AMD EPYC).", "r²SCAN+rVV10 single point on a slab in our DFT code, with a search for lower electronic states, 2 runs (72 to 85 atoms): 100 to 168 s each on 16 vCPUs (AMD EPYC).", "optB88-vdW single point on a slab in our DFT code, with a search for lower electronic states, 2 runs (72 to 85 atoms): 37 to 44 s each on 16 vCPUs (AMD EPYC).", "RPBE single point on a slab in our DFT code, with a search for lower electronic states, 2 runs (72 to 85 atoms): 30 to 143 s each on 16 vCPUs (AMD EPYC, Intel Xeon).", "searches for saddles and their ends with a learned potential, and not DFT (85 atoms): 11 s on one shared H100.", "rev-vdW-DF2 force constants of an adsorbate by finite differences in our DFT code, 3 runs (85 atoms): 338 to 1,270 s each on 16 vCPUs (AMD EPYC, Intel Xeon)."]}